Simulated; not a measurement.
{"formula": "Nb2Co3Ir3", "space_group": "Amm2", "property": "altermagnetism and spin splitting", "method": {"name": "r²SCAN", "program": "dft", "known_error": "Its classing of a given order agreed with a second analysis for all 137 antiferromagnets in our tests, so it is as sure as the calculated order and structure."}, "notes": ["The values leave out spin–orbit coupling.", "The remaining notes are on the crystal's structure and ground state.", "r²SCAN puts the magnetic metals Cr, Fe and Co too low in energy beside many of their compounds, so one that has been made can seem unstable, most of all where that element is among its competing phases.", "r²SCAN can give a metal moments that are too large, or that the real one lacks, and can choose the wrong order."], "structure": {"cell": {"a": 4.371, "b": 5.446, "c": 9.243}, "sites": [["Nb", "2a", 0, 0, 0], ["Nb", "2b", 0.5, 0, 0.3302], ["Co", "2a", 0, 0, 0.4964], ["Co", "4e", 0.5, 0.236, 0.5775], ["Ir", "2b", 0.5, 0, 0.8253], ["Ir", "4d", 0, 0.2432, 0.739]], "relaxed_in": "r²SCAN", "starting_structure": "a calculated one from the Open Quantum Materials Database"}, "values": {"is_altermagnet": false, "largest_spin_moment_within_a_sphere_μB": 1.48}, "ground_state": {"method": "r²SCAN", "program": "dft", "energy_above_hull_meV_per_atom": 33, "magnetic_order": "antiferromagnetic"}, "notes_on_the_results": {"notes": ["In the calculated order, spins are parallel out to 4.37 Å, and opposed in all of the Co2–Co2 pairs at 4.62 Å and in all of the Co1–Co2 pairs at 4.67 Å. An element's sites are numbered as they come in the structure. The real crystal's pattern can be another.", "It isn't an altermagnet, since a translation takes one spin's atoms to the other's, which makes the two spins' bands the same at every k-point. None of the orders that were searched is one."]}}